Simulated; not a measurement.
{"formula": "TiP2S6", "space_group": "P4_2/m", "property": "refractive index and optical absorption", "method": {"name": "r²SCAN by independent particles, moved to HSE06's gap, without excitons, local fields, phonons or spin–orbit coupling", "program": "dft", "known_error": "In our tests on 54 crystals with direct gaps over 1.2 eV, it missed the refractive index measured below the gap by 3% on average, while Abbe numbers were about a quarter too high, and absorption near the edge was often only half the measured."}, "notes": ["The onsets share the error of HSE06's gap. In our tests on 150 semiconductors to which it gave 1 to 4 eV, HSE06 missed the measured gap by 0.3 eV on average, and was up to about 1 eV too narrow in ionic ones.", "The remaining notes are on the crystal's structure and ground state.", "The gap in r²SCAN is typically 20 to 30% too narrow, by our tests."], "structure": {"cell": {"a": 6.692, "c": 9.402}, "sites": [["Ti", "2e", 0, 0, 0.25], ["P", "4j", 0.051, 0.3391, 0], ["S", "4j", 0.1868, 0.8473, 0], ["S", "8k", 0.201, 0.2962, 0.1834]], "relaxed_in": "r²SCAN", "starting_structure": "a guess, made by putting other elements into another crystal's structure, and relaxing or resizing it with learned potentials"}, "values": {"refractive_index_at_long_wavelengths": 2.68, "electronic_permittivity": 7.18, "refractive_index_at_589_nm": 3.63, "refractive_index_at_589_nm_by_polarisation": {"across c": 3.25, "along c": 4.3}, "birefringence_at_long_wavelengths": 0.384, "birefringence_at_589_nm": 1.046, "abbe_number": null, "onset_of_direct_absorption_at_1_per_μm_eV": 2.0, "onset_above_band_gap_eV": 0.14, "onset_of_direct_absorption_at_10_per_μm_eV": 2.12, "direct_absorption_at_589_nm_per_μm": 8.0, "efficiency_of_an_ideal_solar_cell_0.5_μm_thick_by_direct_absorption_percent": 20.7}, "ground_state": {"method": "r²SCAN", "program": "dft", "energy_above_hull_meV_per_atom": 81, "magnetic_order": "none"}, "notes_on_the_results": {"notes": ["Every transition is moved up by 0.64 eV, which makes the least direct gap 2.00 eV, as in HSE06. The band gap in HSE06 is 1.86 eV, and without phonons nothing is absorbed between the two.", "The transition across r²SCAN's least direct gap, at Γ, is weak: its Kane energy 2|p|²/m is 0.54 eV, as a mean over polarisations (0.80 across c and 0.00 along c). That is summed over the 2 transitions within about 0.03 eV of the lowest. The first transition at that point whose mean Kane energy is 1 eV or more lies 0.10 eV higher.", "The polarisations' onsets lie close together: their spread, from where one reaches 1 per μm to where all do, is 0.01 eV.", "Up to 9 eV, the mean ε₂, smoothed by 0.1 eV, has peaks of 6.7 at 2.5 eV, 5.8 at 4.8 eV, 7.7 at 5.9 eV and 6.5 at 7.2 eV.", "Light of 589 nm lies above the direct gap, so the index there is the real part of a complex one, which we haven't tested and which can change fast with the wavelength. The mean index doesn't rise from 656 nm to 486, where it is 3.17 and 3.05, so it has no Abbe number.", "Sunlight (AM1.5G) offers 18.0 mA/cm² above the band gap of 1.86 eV, of which a film 500 nm thick on a mirror, with no reflection at its front, absorbs 14.4 by direct transitions. With only the radiative loss of a perfect absorber with that gap, a film's efficiency would be 20.7%.", "The remaining notes are on the crystal's structure and ground state.", "The crystal lies 81 meV per atom above another structure of this formula, a measured one (COD 1528603) in space group Fdd2."]}, "run_times": {"this_property": ["HSE06 single point with band energies (18 atoms, 32 k-points, bands at 2 k-points): 14 s on 16 vCPUs (AMD EPYC).", "r²SCAN single point with independent-particle optics (18 atoms, 36 k-points, 18-point k-mesh for the optics, 146 bands, k·p interpolation between the k-points): 78 s on 4 vCPUs (Intel Xeon).", "r²SCAN single point with independent-particle optics (18 atoms, 36 k-points, 1 k-point for the optics, 37 empty bands): 32 s on 4 vCPUs (Intel Xeon).", "Together these used 11 vCPU-minutes."]}}